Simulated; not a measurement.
{"formula": "RhGaAl", "space_group": "I4mm", "property": "electric field gradients and quadrupole couplings", "method": {"name": "r²SCAN", "program": "dft", "known_error": "In our tests on 74 crystals, 83 quadrupole couplings of various elements lay typically 10% from the measured ones, and within 25% four times in five, though small ones can be far off."}, "notes": ["The gradients are for atoms at rest. Vzz is the tensor's principal value of largest size. A coupling is the size of eQVzz/h, for the isotope's tabulated quadrupole moment Q (Stone, IAEA, INDC(NDS)-0833, 2021)."], "caution": "Some of these results are doubtful; see the notes after them.", "structure": {"cell": {"a": 3.208, "c": 8.157}, "sites": [["Rh", "2a", 0, 0, 0], ["Ga", "2a", 0, 0, 0.3352], ["Al", "2a", 0, 0, 0.659]], "relaxed_in": "r²SCAN", "starting_structure": "a calculated one from the Alexandria database"}, "values": {"sites": {"Rh": {"Vzz_1e21_V_per_m2": -4.42, "asymmetry": 0.0}, "Ga": {"Vzz_1e21_V_per_m2": -4.75, "asymmetry": 0.0, "isotope": "69Ga", "quadrupole_coupling_size_MHz": 19.6, "highest_NQR_line_MHz": 9.82}, "Al": {"Vzz_1e21_V_per_m2": -1.02, "asymmetry": 0.0, "Vzz_axis": "along c (along its bonds to Ga and Rh)", "isotope": "27Al", "quadrupole_coupling_size_MHz": 3.61, "highest_NQR_line_MHz": 1.08}}}, "ground_state": {"method": "r²SCAN", "program": "dft", "energy_above_hull_meV_per_atom": 87, "magnetic_order": "none"}, "notes_on_the_results": {"notes": ["By Löwdin's projections, Al's p orbital along the axis of Vzz holds 0.75 electrons, and the two across it 0.67 each on average. These counts move charge from anions to cations, so they compare only between sites with like neighbours, and to about 0.03 electron. In our tests an imbalance of under 0.2 electron followed the gradient poorly.", "At Rh and Ga, a coarser mesh of k-points may change the gradient by up to a quarter, or by 0.04 × 10²¹ V/m² where it is small."]}, "run_times": {"this_property": ["r²SCAN single point with electric field gradients (3 atoms, 24,696 k-points): 31 s on 16 vCPUs (Intel Xeon).", "r²SCAN single point with electric field gradients (3 atoms, 9,375 k-points): 13 s on 4 vCPUs (AMD EPYC).", "r²SCAN single point (3 atoms, 5,400 k-points): 36 s on 4 vCPUs (Intel Xeon).", "Together these used 12 vCPU-minutes."]}}